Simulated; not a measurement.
{"formula": "CuSCN", "space_group": "P6_3mc", "property": "Seebeck coefficient against doping and temperature", "of": {"carriers": "electrons"}, "method": {"name": "Boltzmann equation at a constant relaxation time, on r²SCAN's bands with spin–orbit coupling", "program": "The DFT code and BoltzTraP2 26.3.1", "known_error": "In our only tests with gaps over 1 eV in r²SCAN, on three oxides and TiCoSb, whose gaps reach 2.2 eV, it fell short of all 14 measured coefficients, typically by a third. Our checks add no k-points between the lines that a note describes, so a value can occasionally be off by several times what they show, above all where many bands cross near an edge, as in a supercell."}, "notes": ["Each mass is that of one parabolic band with as many electrons and the same conductivity or Seebeck coefficient.", "The values without an axis are for grains of all orientations side by side.", "While one sign of carrier conducts, the coefficient depends on how the relaxation time changes with energy, and not on its length. The second set of values has scattering in proportion to the density of states, which in doped crystals missed measurements by more, nearly always falling short, and sometimes had the wrong sign.", "Doping only moves the Fermi level in the static crystal's bands, which is crude at 10²¹ per cm³. Phonon drag and polarons are left out, and whether the crystal can be so doped or so heated isn't calculated.", "The remaining notes are on the crystal's structure and ground state.", "r²SCAN puts Cu's and Ag's filled d levels too high, so such a compound's gap is typically 0.6 to 1.1 eV too narrow, and can close."], "caution": "Some of these results are doubtful; see the notes after them.", "structure": {"cell": {"a": 3.789, "c": 10.915}, "sites": [["Cu", "2b", "1/3", "2/3", 0], ["C", "2b", "1/3", "2/3", 0.2793], ["N", "2b", "1/3", "2/3", 0.1726], ["S", "2b", "1/3", "2/3", 0.4315]], "relaxed_in": "r²SCAN", "starting_structure": "a calculated one from the Materials Project"}, "values": {"net_doping_per_cm3": [1e+18, 1e+19, 1e+20, 1e+21], "seebeck_coefficient_microvolt_per_K": {"300 K": [-622, -425, -240, -90], "600 K": [-721, -523, -327, -141], "900 K": [-763, -565, -367, -173]}, "seebeck_coefficient_with_scattering_by_density_of_states_microvolt_per_K": {"300 K": [-536, -340, -159, -77], "600 K": [-665, -467, -276, -126], "900 K": [-730, -532, -337, -159]}, "seebeck_coefficient_by_axis_microvolt_per_K": {"a": {"300 K": [-614, -417, -233, -89], "600 K": [-718, -520, -325, -142], "900 K": [-766, -567, -370, -178]}, "c": {"300 K": [-625, -428, -242, -90], "600 K": [-722, -524, -328, -141], "900 K": [-763, -564, -367, -172]}}, "conductivity_over_relaxation_time_1e18_per_ohm_m_s": {"300 K": [0.033, 0.33, 3.2, 29], "600 K": [0.03, 0.3, 2.9, 28], "900 K": [0.028, 0.28, 2.8, 27]}, "conductivity_over_relaxation_time_by_axis_1e18_per_ohm_m_s": {"a": {"300 K": [0.011, 0.11, 1.0, 8.7], "600 K": [0.0092, 0.092, 0.91, 8.5], "900 K": [0.0087, 0.087, 0.87, 8.4]}, "c": {"300 K": [0.077, 0.77, 7.5, 69], "600 K": [0.07, 0.7, 7.0, 67], "900 K": [0.067, 0.67, 6.6, 64]}}, "fermi_level_above_the_conduction_band_bottom_eV": {"300 K": [-0.11, -0.05, 0.01, 0.12], "600 K": [-0.3, -0.18, -0.05, 0.1], "900 K": [-0.5, -0.32, -0.14, 0.08]}, "conductivity_mass_in_electron_masses": {"300 K": [0.86, 0.86, 0.88, 0.98], "600 K": [0.95, 0.95, 0.96, 1.0], "900 K": [1.0, 1.0, 1.0, 1.0]}, "seebeck_mass_in_electron_masses": {"300 K": [2.7, 2.7, 2.9, 3.2], "600 K": [2.9, 2.9, 2.9, 2.8], "900 K": [2.7, 2.7, 2.7, 2.5]}, "highest_power_factor_over_relaxation_time_1e10_W_per_m_K2_s": {"300 K": 27, "600 K": 57, "900 K": 81}, "doping_at_that_power_factor_per_cm3": {"300 K": 5e+20, "600 K": 8e+20, "900 K": 1e+21}, "seebeck_coefficient_at_that_power_factor_microvolt_per_K": {"300 K": -133, "600 K": -162, "900 K": -173}, "gap_of_these_bands_eV": 2.15}, "ground_state": {"method": "r²SCAN", "program": "dft", "energy_above_hull_meV_per_atom": 286, "magnetic_order": "none"}, "notes_on_the_results": {"notes": ["The bands have a gap of 2.15 eV, against a gap of 2.17 eV without spin–orbit coupling.", "Within 0.3 eV of their bottom, the conduction bands have minima at K (2 valleys). Valleys with a barrier of under 15 meV between them count as one. Where two bands cross, the interpolation can make the crossing look like a valley.", "The sums count the calculated bands' states within 1.2 eV of the band edges, with BoltzTraP2's limit on the Fermi function's argument (fd._FD_XMAX) set to 60. For the second set, our script finds the mean squared velocity at each energy in bins of 0.005 meV, on up to eight randomly shifted k-meshes.", "BoltzTraP2 interpolated the bands from 414 k-points that symmetry leaves distinct, and misses further points near the edges by about 1 meV. The crystal's lattice planes lie up to 10.9 Å apart, so each k-point near a band edge was put on a line of 16 across the zone, at right angles to those planes. As a check, the sums were repeated with lines of half as many, and with a Fourier series that is smoother from one line to the next, each time with other random shifts. That changes the given tables of Seebeck coefficients and conductivities by 2% or less, with a coefficient's size taken as at least 86 μV/K and at most 500.", "The highest power factor is sought among the dopings of 10¹⁷ to 10²¹ per cm³ that give the coefficient the carriers' own sign, and leave the Fermi level within 0.5 eV of the gap. At 900 K it is still rising at one of those limits."]}, "run_times": {"this_property": ["r²SCAN+SOC single point with band energies, 2 runs (8 atoms, 108 k-points): 9 s (bands at 42 k-points) and 12 s (bands at 118 k-points) on 16 vCPUs (AMD EPYC).", "r²SCAN+SOC single point with band energies (8 atoms, 108 k-points, bands at 21 k-points): 17 s on 4 vCPUs (AMD EPYC).", "r²SCAN+SOC single point with band energies, 2 runs (8 atoms, 108 k-points): 2.3 min (bands at 140 k-points) and 2.7 min (bands at 139 k-points) on 4 vCPUs (Intel Xeon).", "BoltzTraP2, band interpolation and Boltzmann transport, 3 runs (8 atoms, 16 bands): from 38 s (414 irreducible k-points) to 55 s (278 irreducible k-points) on 4 vCPUs (AMD EPYC), summing to 2.2 min.", "BoltzTraP2, band interpolation and search for valleys (8 atoms, 16 bands, 141 irreducible k-points): 4 s on 4 vCPUs (AMD EPYC).", "Together these used 36 vCPU-minutes."]}}